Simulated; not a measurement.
{"formula": "Fr2CrBr4", "space_group": "I4/mmm", "property": "relaxed structure and formation energy", "method": {"name": "r²SCAN+U+rVV10 (U = 1 eV on Cr)", "program": "dft", "known_error": "On oxides and halides with a U in our tests, it missed measured formation enthalpies by 0.03 eV per atom and volumes by 2% on average."}, "notes": ["DFT took every step of the relaxation. No distortion of lower symmetry was looked for, except any that an order of spins or orbitals brings, so the crystal may be unstable against one.", "The values with spin–orbit coupling rest on a further run, with no atom moved and the spins started along c. All the others leave it out.", "The hull is built from a list of measured and predicted phases of these elements, in the same method. Most of those were relaxed by a learned potential and then loosely by DFT, which in a few left the potential's cell as it was.", "The energies of the metals with a U, and of O₂, F₂ and Cl₂, each have a shift that is fitted to measured formation enthalpies.", "The states at the Fermi level are averaged over about 0.1 eV.", "A label such as Br1 counts that element's sites, in the structure's order.", "The formation energy is relative to bcc Fr (a calculated form, as the solid has never been made), Cr's fitted energy and solid Br₂.", "Rough estimates, from structures that learned potentials relaxed, put some other structures of this formula higher, and DFT didn't calculate them.", "Nearly all the compounds of Fr from which the hull is built are copies of like elements' compounds, so a missing competing phase is likelier than usual.", "Francium has no stable isotope, so this crystal is radioactive.", "r²SCAN+U+rVV10 can choose the wrong magnetic order, or give one to a crystal that really has none."], "caution": "Some of these results are doubtful; see the notes after them.", "structure": {"cell": {"a": 5.418, "c": 17.544}, "sites": [["Fr", "4e", 0, 0, 0.3573], ["Cr", "2a", 0, 0, 0], ["Br", "4c", 0, 0.5, 0], ["Br", "4e", 0, 0, 0.1475]], "relaxed_in": "r²SCAN+U+rVV10 (U = 1 eV on Cr)", "before_relaxation": {"source": "a guess, made by putting other elements into another crystal's structure, with its cell estimated from like compounds, by learned potentials and a fit to DFT's volumes", "space_group": "I4/mmm", "cell": {"a": 5.446, "c": 17.765}, "sites": [["Fr", "4e", 0, 0, 0.3581], ["Cr", "2a", 0, 0, 0], ["Br", "4c", 0, 0.5, 0], ["Br", "4e", 0, 0, 0.1489]]}}, "values": {"formation_energy_eV_per_atom": -1.578, "energy_above_hull_meV_per_atom": 17, "band_gap_eV": 0.0, "states_at_fermi_level_per_eV_per_atom": 0.1, "unenhanced_sommerfeld_coefficient_mJ_per_K2_per_mol_of_atoms": 0.24, "density_g_per_cm3": 5.27, "volume_Å3_per_atom": 36.78, "magnetic_order": "ferromagnetic", "kind_of_order_is_decided_in_this_method": false, "net_moment_μB_per_formula_unit": 4.0, "formation_energy_with_spin_orbit_eV_per_atom": -1.575, "band_gap_with_spin_orbit_eV": 0.0, "states_at_fermi_level_with_spin_orbit_per_eV_per_atom": 0.1, "dimensions_of_bonding": 3, "is_polar": false, "nearest_neighbours_Å": {"Cr–Br": 2.59, "Fr–Br": 3.68}, "neighbours": {"Fr": "9 Br (1 at 3.68, 4 at 3.69 and 4 at 3.83 Å)", "Cr": "6 Br (2 at 2.59 and 4 at 2.71 Å) [CrBr₆ octahedron]", "Br1": "2 Cr at 2.71 Å (180° apart) and 4 Fr at 3.69 Å", "Br2": "1 Cr at 2.59 Å and 5 Fr (1 at 3.68 and 4 at 3.83 Å)"}, "lowest_mixture_of_other_formulas": [{"formula": "FrCrBr3", "space_group": "C2/c", "share_of_atoms": 0.714, "formation_energy_eV_per_atom": -1.435, "structure_is_by_analogy": true}, {"formula": "FrBr", "space_group": "Pm-3m", "share_of_atoms": 0.286, "formation_energy_eV_per_atom": -1.992, "structure_is_by_analogy": true}], "energy_above_that_mixture_meV_per_atom": 17}, "notes_on_the_results": {"notes": ["Through its 6 Br, Cr shares corners with 4 Cr (Cr–Br–Cr 180°). That count leaves out Fr.", "The relaxed crystal is itself among the listed phases, one built by analogy with a form of Cs₂CrCl₄.", "The magnetic order is undecided, since the lowest states are too close to rank with confidence.", "The Cr ions lie on a symmetry axis and, by a rough count from the net moment, may have their d level partly filled, and no run started from a Jahn–Teller distortion that alternates from ion to ion. So r²SCAN+U+rVV10 could have missed a gap that needs such a distortion, or an order of the orbitals or charges.", "Occupations of the d shells' natural orbitals, out of 1 for each spin, with U = 1 eV on Cr: Cr, majority 0.99 × 3, 0.87, 0.45 and minority 0.14, 0.09, 0.04 × 2, 0.03.", "The electrons with a U may settle in several states, and this is the lowest that a search found in this cell.", "Its electrons could fill whole bands, but these overlap the next by at least 1.12 eV.", "The crystal comes out as a metal with its U, which suits insulators: a U favours moments, and an order of charges or orbitals that would open a gap can be missed."]}, "run_times": {"relaxation_and_ground_state": ["r²SCAN+U+rVV10 single point, 8 runs (spin-polarised): from 16 s (7 atoms, 32 k-points, light settings) to 60 s (14 atoms, 36 k-points, light settings) on 4 vCPUs (Intel Xeon), summing to 5.1 min.", "r²SCAN+U+rVV10 single point, 2 runs (spin-polarised, light settings): 14 s (14 atoms, 36 k-points) and 95 s (28 atoms, 64 k-points) on 16 vCPUs.", "r²SCAN+U+rVV10 search for the lowest filling of the orbitals, 2 runs (7 atoms, 9 k-points, spin-polarised, light settings): 19 to 94 s each on 4 vCPUs (Intel Xeon).", "r²SCAN+U+rVV10 relaxation, 3 runs (spin-polarised): from 33 s (7 atoms, 147 k-points, 6 steps) to 2.5 min (14 atoms, 196 k-points, 4 steps) on 16 vCPUs, summing to 5.0 min.", "r²SCAN+U+rVV10 single point with band energies, 2 runs (7 atoms, 392 k-points, spin-polarised): 28 s (bands at 87 k-points) and 31 s (bands at 12 k-points) on 16 vCPUs (Intel Xeon).", "r²SCAN+U+rVV10 single point with density of states (7 atoms, 72 k-points, 576-point k-mesh for the density of states, spin-polarised): 23 s on 16 vCPUs (Intel Xeon).", "r²SCAN+U+rVV10+SOC single point with density of states (7 atoms, 72 k-points, 576-point k-mesh for the density of states): 1.9 min on 16 vCPUs (Intel Xeon).", "Together these used 3.2 vCPU-hours."]}}